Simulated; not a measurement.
{"formula": "MgNi2O4", "space_group": "P-1", "property": "Bader charges", "method": {"name": "r²SCAN+U (U = 2.4 eV on Ni), with Bader's analysis of the density", "program": "our DFT code", "known_error": "In our tests on over 100 crystals, our DFT code's and VASP's mean charges of an element differed by 0.01 e in the median, and by about 0.3 e at most, in perchlorates, where our DFT code's match a calculation with all the electrons."}, "notes": ["Sites are numbered by element in the order of the structure's list, and are given only where an element's atoms differ by 0.05 e or more.", "A Bader charge is not an oxidation state: in a salt it's usually smaller, and in an alloy it also counts how the atoms share the space.", "Our own script averages the atoms' charges, and gives any maximum of the density on a bond between two like atoms of a non-metal or metalloid to those atoms.", "The remaining notes are on the crystal's structure and ground state.", "In our tests on oxides of divalent Mn or Ni, the gap in r²SCAN with a U was mostly too narrow, by up to 1.8 eV.", "r²SCAN+U can choose the wrong magnetic order, or give one to a crystal that really has none."], "values": {"mean_charges_e": {"Mg": 1.75, "Ni": 1.37, "O": -1.13}, "charges_of_unlike_sites_e": {"Ni1": 1.32, "Ni2": 1.42, "O1": -1.16, "O2": -1.25, "O3": -1.49, "O4": -0.6}, "mean_basin_volumes_Å3": {"Mg": 4.6, "Ni": 8.6, "O": 11.8}}, "structure": {"cell": {"a": 2.941, "b": 6.785, "c": 7.42, "alpha": 71.87, "beta": 88.53, "gamma": 78.7}, "sites": [["Mg", "2i", 0.1931, 0.0945, 0.1402], ["Ni", "2i", 0.0814, 0.3646, 0.7718], ["Ni", "2i", 0.3632, 0.8069, 0.5485], ["O", "2i", 0.0473, 0.3227, 0.2795], ["O", "2i", 0.2623, 0.0378, 0.6449], ["O", "2i", 0.343, 0.8026, 0.0597], ["O", "2i", 0.4414, 0.5995, 0.4271]], "relaxed_in": "r²SCAN+U (U = 2.4 eV on Ni)", "starting_structure": "a calculated one from the Alexandria database"}, "ground_state": {"method": "r²SCAN+U", "program": "our DFT code", "energy_above_hull_meV_per_atom": 125, "magnetic_order": "antiferromagnetic"}, "notes_on_the_results": {"notes": ["The remaining notes are on the crystal's structure and ground state.", "Another structure of this formula, one from our own calculations in space group Imma, lies 121 meV per atom below the crystal."]}, "run_times": {"this_property": ["Our DFT code, r²SCAN+U single point with Bader charges (28 atoms, 160 k-points, spin-polarised): 1.8 min on 16 vCPUs (AMD EPYC)."]}}